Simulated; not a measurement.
{"formula": "Ra3EuTa2O9", "space_group": "P-3m1", "property": "relaxed structure and formation energy", "method": {"name": "r²SCAN", "program": "dft", "known_error": "On oxides and halides in our tests, it missed measured formation enthalpies by 0.07 eV per atom and volumes by 1% on average."}, "notes": ["DFT took every step of the relaxation. No distortion of lower symmetry was looked for, except any that an order of spins or orbitals brings, so the crystal may be unstable against one.", "The hull is built from a list of measured and predicted phases of these elements, in the same method. Most of those were relaxed by a learned potential and then loosely by DFT, which in a few left the potential's cell as it was.", "In our tests the cohesive energies of 22 transition metals missed by 0.4 eV per atom on average, and a compound carries its elements' errors in proportion.", "A label such as Ra1 counts that element's sites, in the structure's order.", "The formation energy is relative to bcc Ra, distorted bcc Eu (antiferromagnetic in r²SCAN), bcc Ta and O₂ molecules.", "Our list of phases has no other structure of this formula, so none was compared.", "Nearly all the compounds of Ra from which the hull is built are copies of like elements' compounds, so a missing competing phase is likelier than usual.", "r²SCAN can make the volume of a compound of divalent Eu 5% too small.", "Radium has no stable isotope, so this crystal is radioactive.", "r²SCAN can choose the wrong magnetic order in a metal."], "caution": "Some of these results are doubtful; see the notes after them.", "values": {"formation_energy_eV_per_atom": -3.222, "energy_above_hull_meV_per_atom": 0, "cohesive_energy_eV_per_atom": 6.43, "band_gap_eV": 0.0, "states_at_fermi_level_per_eV_per_atom": 0.17, "unenhanced_sommerfeld_coefficient_mJ_per_K2_per_mol_of_atoms": 0.4, "density_g_per_cm3": 9.4, "volume_Å3_per_atom": 15.74, "magnetic_order": "ferromagnetic", "kind_of_order_is_decided_in_this_method": false, "net_moment_μB_per_formula_unit": 7.0, "formation_energy_with_spin_orbit_eV_per_atom": -3.22, "band_gap_with_spin_orbit_eV": 0.0, "states_at_fermi_level_with_spin_orbit_per_eV_per_atom": null, "dimensions_of_bonding": 3, "is_polar": false, "nearest_neighbours_Å": {"Ta–O": 1.93, "Eu–O": 2.38, "Ra–O": 2.97}, "neighbours": {"Ra1": "12 O (6 at 2.97 and 6 at 3.02 Å) [RaO₁₂ cuboctahedron]", "Ra2": "12 O (3 at 3.01, 6 at 3.02 and 3 at 3.17 Å) [RaO₁₂ cuboctahedron]", "Eu": "6 O at 2.38 Å [EuO₆ octahedron, angles 87 to 93°]", "Ta": "6 O (3 at 1.93 and 3 at 2.13 Å) [TaO₆ octahedron, uneven bonds]", "O1": "2 Ta at 2.13 Å (180° apart) and 4 Ra (2 at 3.01 and 2 at 3.02 Å)", "O2": "1 Ta at 1.93 Å, 1 Eu at 2.38 Å and 4 Ra (1 at 2.97, 2 at 3.02 and 1 at 3.17 Å)"}, "shortest_distances_of_other_pairs_Å": {"Ra–Ta": 3.68, "Ra–Eu": 3.71}, "lowest_mixture_of_other_formulas": [{"formula": "Ra4Ta2O9", "space_group": "P6_3/m", "share_of_atoms": 0.667, "formation_energy_eV_per_atom": -3.137, "structure_is_by_analogy": true}, {"formula": "Eu3TaO6", "space_group": "R-3", "share_of_atoms": 0.222, "formation_energy_eV_per_atom": -3.33, "structure_is_by_analogy": true}, {"formula": "Ra5Ta4O15", "space_group": "P-3m1", "share_of_atoms": 0.107, "formation_energy_eV_per_atom": -3.222, "structure_is_by_analogy": true}, {"formula": "Ta", "space_group": "P-42_1m", "share_of_atoms": 0.004, "formation_energy_eV_per_atom": -0.01, "lies_below_the_elements_reference": true, "structure_is_from": "the Materials Project"}], "energy_above_that_mixture_meV_per_atom": -47}, "structure": {"cell": {"a": 6.034, "c": 7.488}, "sites": [["Ra", "1a", 0, 0, 0], ["Ra", "2d", "1/3", "2/3", 0.3278], ["Eu", "1b", 0, 0, 0.5], ["Ta", "2d", "1/3", "2/3", 0.8368], ["O", "3e", 0.5, 0, 0], ["O", "6i", 0.1803, 0.8197, 0.6934]], "relaxed_in": "r²SCAN", "before_relaxation": {"source": "a guess, made by putting other elements into another crystal's structure, with its cell estimated from like compounds, by learned potentials and a fit to DFT's volumes", "space_group": "P-3m1", "cell": {"a": 6.03, "c": 7.483}, "sites": [["Ra", "1a", 0, 0, 0], ["Ra", "2d", "1/3", "2/3", 0.325], ["Eu", "1b", 0, 0, 0.5], ["Ta", "2d", "1/3", "2/3", 0.8369], ["O", "3e", 0.5, 0, 0], ["O", "6i", 0.1781, 0.8219, 0.6918]]}}, "notes_on_the_results": {"notes": ["The values with spin–orbit coupling rest on a further run, with no atom moved and the spins started along c. All the others leave it out. The states vary steeply with energy near the Fermi level, so their average can be far from the density at that level itself.", "The states at the Fermi level are averaged over about 0.1 eV. Its bands overlap so little that this average may be what gives it most of them, so they and the Sommerfeld coefficient are only rough.", "Through its 12 O, Ra1 shares faces with 6 Ra, 2 Eu and 6 Ta, and corners with 12 Ra. Through its 12 O, Ra2 shares faces with 6 Ra, 3 Eu and 5 Ta, and corners with 12 Ra. Through its 6 O, Eu shares faces with 8 Ra, and corners with 6 Ta. Through its 6 O, Ta shares faces with 8 Ra, and corners with 3 Eu and 3 Ta (Ta–O–Ta 180°).", "The relaxed crystal is itself among the listed phases, one built by analogy with a form of Ba₃CaTa₂O₉.", "The magnetic order is undecided, since the lowest states are too close to rank with confidence.", "Any gap is under 0.05 eV, as the valence and conduction bands touch or nearly do. They are at most 0.01 eV apart. r²SCAN puts europium's filled 4f states too high, which often closes a gap, and then makes its magnetic order unreliable. In that functional the crystal's electrons nearly fill whole bands, so the real one may well be a semiconductor.", "With spin–orbit coupling it has no gap, as the valence and conduction bands, of both spins together, touch. Without it there is none, as they touch."]}, "run_times": {"relaxation_and_ground_state": ["r²SCAN single point, 5 runs (15 atoms, spin-polarised): from 34 s (100 k-points, light settings) to 77 s (36 k-points) on 4 vCPUs, summing to 4.5 min.", "r²SCAN single point, 13 runs (spin-polarised): from 30 s (30 atoms, 72 k-points, light settings) to 4.0 min (30 atoms, 256 k-points) on 16 vCPUs (Intel Xeon), summing to 15 min.", "r²SCAN relaxation (15 atoms, 144 k-points, spin-polarised, 10 steps): 3.1 min on 16 vCPUs (Intel Xeon).", "r²SCAN single point with band energies, 4 runs (15 atoms, 8×8×8 k-mesh, spin-polarised): from 32 s (bands at 28 k-points) to 3.1 min (bands at 394 k-points) on 16 vCPUs, summing to 6.2 min.", "r²SCAN single point with density of states (15 atoms, 100 k-points, 800-point k-mesh for the density of states, spin-polarised): 38 s on 16 vCPUs (Intel Xeon).", "r²SCAN+SOC single point with density of states (15 atoms, 100 k-points, 800-point k-mesh for the density of states): 7.6 min on 16 vCPUs (Intel Xeon).", "r²SCAN+SOC single point with band energies (15 atoms, 100 k-points, bands at 13 k-points): 5.2 min on 16 vCPUs (Intel Xeon).", "Together these used 10 vCPU-hours."]}}